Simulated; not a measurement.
{"material": "amorphous Ge₄₂Te₅₈", "family": "selector and phase-change alloys", "design": {"base": "Te", "second": "Ge", "second_percent": 42, "third": null, "third_percent": 0, "fourth": null, "fourth_percent": 0}, "nominal_atomic_percent": {"Ge": 42.0, "Te": 58.0}, "method": "One cell of this glass, which learned potentials quenched from the melt and DFT then relaxed. One cell's values scatter about the glass's. The melts were cooled under a load, which was chosen to bring six trial glasses near their measured densities. So fast a quench leaves more disorder than a real glass has, and the composition may really crystallise or unmix. VASP then calculated the cells in r²SCAN+rVV10 at one k-point, without spin. A cell counts as relaxed if no force is over 0.15 eV/Å. A learned potential proposes how the ions follow a strain or a field, and directions in which it slides are pinned. That can leave one cell's modulus a fifth too high. The moduli are Voigt's averages, an upper bound. Neighbours are counted within 0.4 Å of the sum of their covalent radii but not across four-membered rings, and their means are over the atoms. The mean bond length averages each kind of bond's median. The formation energy is from the elements' crystals and molecules, whose runs had their own cutoff and k-meshes, with no correction. The electrons' responses are plain r²SCAN's. The spectrum is of independent electrons on a finer mesh, with the empty bands raised by HSE06's shift. Tauc's line is fitted where α is 100,000 to 400,000 per cm. The index is at 1550 nm, from that spectrum alone. The index leaves out the defects' absorption, below the Tauc gap or under 0.25 eV in r²SCAN. A nearly gapless cell's index can be a fifth from the others'.", "check_against_measurements": {"summary": "Against measurements on chalcogenide films and glasses, this method's mean error, and its root-mean-square error in a change, were: density 3% low and 4% (32 cases, and 1 with no value); Young's modulus 14% low and 20% (32 cases); index 7% high and 11% (18 cases); dielectric constant κ 4% high and 24% (8 cases, and 2 with no value); Tauc gap 22% low and 29% (27 cases). Over amorphous materials of all sorts, they were 1% high and 2% for 50 bond lengths, and 1% high and 13% for 53 coordination numbers. Between like materials the Tauc gap did no better than predicting no change. There were too few cases to judge dielectric constant κ. No formation energy or thermal conductivity was compared.", "properties": {"density": {"bar": "met", "least_change_taken_as_resolved": "10%"}, "Young's modulus": {"bar": "missed, with an error in a change of 20%, against a bar of 13% and 44% for predicting no change", "least_change_taken_as_resolved": "22%"}, "refractive index": {"bar": "missed, with an error in a change of 11%, against a bar of 3.5% and 22% for predicting no change", "least_change_taken_as_resolved": "13%"}, "mean bond length": {"bar": "missed, with an error in a change of 2.7% among films, against a bar of 2% and 22% for predicting no change", "least_change_taken_as_resolved": "4%"}, "mean coordination number": {"bar": "missed, with an error in a change of 13% (15% among films), against a bar of 10% and 69% for predicting no change", "least_change_taken_as_resolved": "17%"}}, "failed": {"Tauc gap, between like materials": "an error in a change of 29%, against a bar of 9% and 24% for predicting no change"}}, "atoms_in_the_cell": {"Ge": 42, "Te": 58}, "density_g_per_cm3": 5.578, "youngs_modulus_gpa": 31.06, "mean_coordination": 2.78, "mean_bond_length_angstrom": 2.713, "formation_energy_ev_per_atom": 0.036, "refractive_index": 4.804, "bulk_modulus_gpa": 20.634, "shear_modulus_gpa": 12.433, "hse06_gap_between_levels_at_gamma_ev": 0.336, "failures": ["It gave no response to a field. Its gap in r²SCAN is under 0.25 eV, which is too narrow for a finite field."], "structure_from_the_learned_potential": {"cubic_cell_side_angstrom": 14.562, "positions_angstrom": {"Ge": [[7.709, 11.453, 2.875], [12.275, 3.757, 9.481], [10.494, 11.214, 9.772], [14.334, 10.606, 5.429], [13.883, 10.527, 11.977], [1.241, 8.13, 2.72], [10.003, 2.185, 1.762], [1.16, 4.974, 9.521], [13.804, 13.08, 5.575], [2.742, 8.991, 13.875], [8.805, 6.255, 5.943], [7.33, 12.426, 6.914], [7.311, 1.674, 9.238], [10.94, 11.314, 5.917], [11.97, 7.709, 12.409], [2.858, 10.164, 10.336], [10.788, 0.211, 7.575], [10.534, 11.321, 13.34], [4.299, 9.526, 8.281], [3.893, 3.25, 7.863], [2.884, 5.656, 0.138], [4.041, 13.849, 9.261], [0.14, 1.755, 3.71], [1.48, 2.141, 0.263], [0.762, 7.548, 6.812], [9.421, 4.627, 2.473], [5.02, 3.184, 1.893], [3.83, 6.398, 10.871], [10.639, 4.573, 13.231], [12.428, 7.604, 4.046], [4.224, 13.054, 12.989], [3.231, 0.092, 5.262], [8.053, 8.021, 4.414], [0.317, 1.716, 7.39], [6.95, 5.7, 9.006], [9.957, 4.211, 8.935], [7.851, 1.344, 0.782], [9.699, 8.099, 0.758], [3.003, 11.613, 2.216], [11.025, 0.423, 3.31], [1.775, 13.071, 12.974], [10.27, 0.778, 11.481]], "Te": [[2.144, 9.704, 5.965], [10.696, 4.887, 4.852], [5.209, 0.684, 7.24], [4.648, 10.585, 12.288], [9.413, 13.76, 5.008], [14.303, 3.374, 1.761], [2.913, 6.126, 7.772], [9.769, 9.75, 3.542], [11.393, 5.942, 1.118], [9.243, 7.412, 12.489], [3.774, 8.983, 2.192], [1.434, 8.255, 11.361], [5.219, 3.887, 10.137], [4.817, 6.863, 13.494], [8.64, 10.172, 11.903], [8.977, 10.272, 7.468], [8.894, 13.912, 9.419], [7.324, 6.866, 2.149], [12.379, 9.127, 10.143], [12.444, 12.542, 7.998], [5.803, 8.572, 5.648], [5.23, 12.418, 0.782], [12.507, 1.656, 5.13], [8.83, 2.681, 7.19], [7.906, 14.164, 13.334], [3.537, 5.153, 2.581], [5.274, 0.405, 11.574], [8.822, 3.296, 11.121], [2.061, 2.612, 5.298], [0.203, 0.544, 13.192], [13.785, 4.651, 7.592], [0.658, 7.064, 0.332], [12.569, 1.214, 9.703], [6.461, 0.201, 2.751], [12.054, 12.81, 11.929], [3.483, 1.055, 1.554], [5.792, 11.709, 9.031], [12.55, 8.908, 6.482], [5.755, 11.342, 4.895], [12.876, 5.017, 11.697], [1.445, 13.626, 7.042], [12.528, 13.46, 1.789], [0.594, 13.887, 2.887], [12.06, 9.615, 14.482], [1.958, 2.264, 9.466], [6.299, 5.507, 6.348], [1.113, 12.244, 10.546], [2.389, 3.771, 13.049], [5.899, 7.997, 10.015], [1.098, 11.292, 0.159], [6.62, 9.529, 1.148], [6.608, 3.46, 14.399], [0.321, 6.267, 4.399], [9.814, 6.801, 8.313], [6.501, 2.722, 4.002], [11.392, 2.129, 14.105], [13.853, 9.91, 2.913], [9.566, 12.741, 0.736]]}}, "structure_relaxed_by_dft": {"cubic_cell_side_angstrom": 14.599, "positions_angstrom": {"Ge": [[7.674, 11.5, 2.897], [12.341, 3.687, 9.565], [10.484, 11.198, 9.835], [14.372, 10.726, 5.389], [13.938, 10.516, 11.937], [1.271, 8.162, 2.797], [9.917, 2.193, 1.839], [1.196, 5.068, 9.541], [13.794, 13.217, 5.642], [2.708, 9.037, 13.848], [8.892, 6.263, 5.95], [7.398, 12.41, 6.942], [7.343, 1.676, 9.389], [10.906, 11.274, 5.971], [12.134, 7.616, 12.43], [2.787, 10.212, 10.262], [10.8, 0.166, 7.64], [10.559, 11.312, 13.33], [4.325, 9.533, 8.245], [3.881, 3.206, 7.895], [2.936, 5.758, 0.164], [4.028, 13.831, 9.275], [0.172, 1.816, 3.794], [1.495, 2.178, 0.288], [0.755, 7.633, 6.767], [9.472, 4.648, 2.485], [4.991, 3.184, 1.959], [3.763, 6.431, 10.874], [10.702, 4.594, 13.299], [12.402, 7.666, 4.016], [4.175, 13.137, 12.935], [3.216, 0.16, 5.322], [8.09, 7.998, 4.377], [0.286, 1.756, 7.462], [6.979, 5.698, 9.021], [10.016, 4.186, 9.041], [7.814, 1.373, 0.771], [9.769, 8.042, 0.677], [3.045, 11.703, 2.123], [11.024, 0.485, 3.401], [1.72, 13.169, 12.966], [10.343, 0.669, 11.563]], "Te": [[2.138, 9.764, 5.95], [10.723, 4.774, 4.861], [5.192, 0.722, 7.303], [4.571, 10.654, 12.199], [9.321, 13.871, 5.053], [14.312, 3.373, 1.79], [2.868, 6.25, 7.699], [9.75, 9.851, 3.598], [11.485, 5.913, 1.092], [9.361, 7.294, 12.549], [3.913, 9.068, 2.156], [1.38, 8.268, 11.344], [5.248, 3.914, 10.133], [4.837, 6.923, 13.428], [8.641, 10.119, 11.939], [8.983, 10.25, 7.56], [8.913, 13.956, 9.506], [7.482, 6.755, 2.09], [12.389, 9.115, 10.152], [12.416, 12.524, 8.042], [5.843, 8.507, 5.664], [5.251, 12.511, 0.631], [12.543, 1.787, 5.176], [8.871, 2.651, 7.284], [8.065, 14.246, 13.327], [3.553, 5.212, 2.62], [5.276, 0.41, 11.504], [8.815, 3.286, 11.206], [2.099, 2.711, 5.379], [0.219, 0.666, 13.154], [13.784, 4.746, 7.7], [0.677, 7.121, 0.369], [12.681, 1.114, 9.584], [6.494, 0.095, 2.714], [12.123, 12.829, 11.944], [3.464, 1.029, 1.626], [5.831, 11.744, 9.044], [12.58, 9.023, 6.48], [5.794, 11.305, 4.972], [13.067, 4.632, 11.876], [1.399, 13.738, 7.128], [12.572, 13.626, 1.791], [0.559, 13.939, 2.993], [12.157, 9.6, 14.397], [1.907, 2.348, 9.546], [6.376, 5.432, 6.348], [1.09, 12.35, 10.507], [2.427, 3.838, 13.139], [5.876, 8.028, 10.029], [1.097, 11.354, 0.134], [6.647, 9.542, 1.156], [6.501, 3.438, 14.401], [0.203, 6.26, 4.409], [9.97, 6.751, 8.304], [6.547, 2.641, 4.0], [11.337, 2.173, 14.232], [13.842, 9.918, 2.904], [9.635, 12.795, 0.681]]}}, "run_times": ["melt and quench on a learned NEP in LAMMPS, and an anneal on PET-MAD-S 1.6, 6 runs (100 atoms): 656 to 902 s each on 4 vCPUs (Intel Xeon).", "r²SCAN+rVV10 relaxation in VASP, 6 runs (100 atoms): 395 to 958 s each on 16 vCPUs (AMD EPYC, Intel Xeon).", "r²SCAN response to a field in VASP (100 atoms): 2,610 s on 16 vCPUs (AMD EPYC).", "r²SCAN+rVV10 force constants in VASP (100 atoms): 658 s on 16 vCPUs (Intel Xeon).", "r²SCAN+rVV10 elastic constants in VASP, 6 runs (100 atoms): 773 to 1,177 s each on 16 vCPUs (AMD EPYC, Intel Xeon).", "HSE06 levels in VASP, 4 runs (100 atoms): 123 to 243 s each on 16 vCPUs (AMD EPYC, Intel Xeon).", "r²SCAN optical spectrum in VASP, 4 runs (100 atoms): 327 to 457 s each on 16 vCPUs (AMD EPYC, Intel Xeon).", "r²SCAN response to a field in VASP, with no result, 3 runs: 69 to 143 s each on 16 vCPUs (AMD EPYC, Intel Xeon)."]}